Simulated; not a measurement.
{"formula": "Ge2SeS", "space_group": "P2_1/m", "property": "Raman spectrum", "method": {"name": "harmonic modes at Γ, from force constants by displacements in r²SCAN+rVV10, and Born charges and Raman tensors by perturbation theory in r²SCAN, with Placzek's formula for a powder's areas at 532 nm and 300 K, off resonance", "program": "The DFT code, with our own scripts for the modes, their symmetries and their areas", "known_error": "In our tests on 40 insulators, half of 110 measured Raman lines were met within 1.4%, and nine in ten within 7%; the line of largest area was the one that is measured strongest in 8 of 10 crystals (whose spectra we took from memory), and no efficiency was set against a measured one."}, "notes": ["Strongest means of largest area. Widths aren't calculated, and a narrow line may stand taller.", "The remaining notes are on the crystal's structure and ground state.", "The gap in r²SCAN+rVV10 is typically 20 to 30% too narrow, by our tests."], "caution": "Some of these results are doubtful; see the notes after them.", "values": {"lines_allowed_by_symmetry": 12, "strongest_line_cm-1": 191, "strongest_line_percent_of_area": 40, "strongest_line_efficiency_1e-9_per_cm_per_sr": 24000, "total_efficiency_1e-9_per_cm_per_sr": 60000, "lines": [{"frequency_cm-1": 40, "symmetry": "Ag", "area_percent_of_strongest": null, "kinetic_energy_and_motion": "Ge 57%, Se 33%"}, {"frequency_cm-1": 43, "symmetry": "Bg", "area_percent_of_strongest": null, "kinetic_energy_and_motion": "Ge 57%, Se 34%"}, {"frequency_cm-1": 60, "symmetry": "Ag", "area_percent_of_strongest": 5, "kinetic_energy_and_motion": "Ge 59%, Se 32%"}, {"frequency_cm-1": 89, "symmetry": "Bg", "area_percent_of_strongest": 25, "kinetic_energy_and_motion": "Ge 83%"}, {"frequency_cm-1": 97, "symmetry": "Ag", "area_percent_of_strongest": 38, "kinetic_energy_and_motion": "Ge 72%, Se 18%"}, {"frequency_cm-1": 123, "symmetry": "Ag", "area_percent_of_strongest": 3, "kinetic_energy_and_motion": "Ge 67%, S 17%, Se 16%"}, {"frequency_cm-1": 178, "symmetry": "Bg", "area_percent_of_strongest": 27, "kinetic_energy_and_motion": "Se 53%, Ge 46%; stretches Ge–Se"}, {"frequency_cm-1": 191, "symmetry": "Ag", "area_percent_of_strongest": 100, "kinetic_energy_and_motion": "Se 49%, Ge 44%; stretches Ge–Se"}, {"frequency_cm-1": 218, "symmetry": "Ag", "area_percent_of_strongest": 26, "kinetic_energy_and_motion": "Ge 50%, Se 47%; stretches Ge–Se"}, {"frequency_cm-1": 225, "symmetry": "Bg", "area_percent_of_strongest": 8, "kinetic_energy_and_motion": "S 85%; stretches Ge–S"}, {"frequency_cm-1": 271, "symmetry": "Ag", "area_percent_of_strongest": 15, "kinetic_energy_and_motion": "S 71%, Ge 26%; stretches Ge–S"}, {"frequency_cm-1": 313, "symmetry": "Ag", "area_percent_of_strongest": 4, "kinetic_energy_and_motion": "S 74%, Ge 24%; stretches Ge–S"}], "optical_modes_by_where_symmetry_allows_them": {"Raman": "8Ag + 4Bg", "infrared": "3Au + 6Bu"}, "mean_electronic_permittivity": 11.8}, "structure": {"cell": {"a": 4.499, "b": 3.708, "c": 10.725, "beta": 90.54}, "sites": [["Ge", "2e", 0.1103, 0.25, 0.3669], ["Ge", "2e", 0.3631, 0.25, 0.8847], ["Se", "2e", 0.5082, 0.25, 0.6536], ["S", "2e", 0.9856, 0.25, 0.1462]], "relaxed_in": "r²SCAN+rVV10", "starting_structure": "an ordered model of a disordered alloy, made by putting other elements into a structure from the Materials Project or the Crystallography Open Database and relaxing it with the learned potential PET-OMat"}, "ground_state": {"method": "r²SCAN+rVV10", "program": "dft", "energy_above_hull_meV_per_atom": 30, "magnetic_order": "none"}, "notes_on_the_results": {"notes": ["Its lines under 50 cm⁻¹ aren't counted among the strongest, in the shares or in the efficiencies. They lie close to the laser's own line, and their areas go nearly as the inverse square of an unsure frequency. As calculated, and in percent of the strongest line above 50 cm⁻¹, those areas are 17 at 40 and 7 at 43 cm⁻¹.", "With a least direct gap of only 1.21 eV in r²SCAN+rVV10, the Raman strengths are rough, and in our test a gap of 1.2 eV gave ZnO the wrong strongest line. They grow fast as a gap narrows, so any error in the gap shows in them, and a laser of 2.33 eV that is near the real gap, or above it, gives other strengths, by resonance.", "A separate calculation of its harmonic spectrum, by frozen waves, found no imaginary mode at its own wavevectors."]}, "run_times": {"this_property": ["r²SCAN+rVV10 finite-difference Γ-point phonons with their ground state (8 atoms, 120 k-points): 41 s on 16 vCPUs (AMD EPYC).", "r²SCAN DFPT permittivity and Born charges with their ground state (8 atoms, 120 k-points, 360-point k-mesh for the density and further k-points of its own for the field's response): 80 s on 16 vCPUs (AMD EPYC).", "r²SCAN DFPT Raman tensors and χ⁽²⁾ with their ground state (8 atoms, 90 k-points, 840-point k-mesh for the density and further k-points of its own for the field's response): 6.8 min on 16 vCPUs (AMD EPYC).", "Together these used 2.3 vCPU-hours."]}}